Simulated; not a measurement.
{"formula": "Sr4BiAt5", "space_group": "C2/m", "property": "orbital make-up of the electronic states", "method": {"name": "r²SCAN+rVV10, with Löwdin's projections of the states", "program": "our DFT code", "known_error": "In our tests on 61 crystals, our DFT code and VASP agreed within 0.05 eV on a centre and 1 point on a share nine times in ten, but another choice of orbitals often changes a share by 10 to 60% of itself, and typically moves a centre by 0.1 eV, or by 0.3 for an early metal's d and 0.7 for a metal's p."}, "notes": ["Our DFT code projects the states on free atoms' orbitals, made orthogonal by Löwdin's method, and our own script averages over energy, so counts and shares are approximate.", "A shell's centre is the mean energy of the middle 80% of its filled states, over all its element's atoms, and its marks are the means around their 10% and 90% points. Its count includes its share of the bonds, so a formally empty shell has one too.", "Energies are from the valence-band top, and states are counted down to −17 eV. A shell may have gaps between its marks, so its centre is a mean and needn't be a level. Weight in a distant band can pull a mark far out, and the centre too.", "The shares of the highest filled and the lowest empty state are means over any states that are degenerate with them. Those within 0.3 eV can differ, since a flatter band nearby can outweigh that state.", "The rest of the states lies in shells that aren't named, such as most elements' outer s, or in no orbital, as between the atoms. At the lowest empty state it is so large that the named shells are a poor description. Most metals' empty p shells aren't projected on, so their neighbours' counts and shares take in part of that weight.", "The empty d shell of Sr is projected on for the shares, and not for the counts.", "The d shell of Sr is wide enough to take in part of the neighbours' states, so its weight in the filled states can be too high.", "These states are calculated without spin–orbit coupling, which would split At 6p and Bi 6p, and could mix or swap the make-up of the band edges.", "The remaining notes are on the crystal's structure and ground state.", "Nearly all the compounds of At from which the hull is built are copies of like elements' compounds, so a missing competing phase is likelier than usual.", "Spin–orbit coupling, left out unless a result names it, is strong in At. In our r²SCAN tests it raised four astatides' formation energies by 0.2 eV per At atom, lowered KAtF₄'s by as much, and narrowed the astatides' gaps by up to 0.9 eV.", "The ground state's two gaps alone don't show whether spin–orbit coupling has inverted the bands.", "Without spin–orbit coupling, the gap in r²SCAN+rVV10 of a compound of Pb, Bi or Po can be far wider than the real one, as it is in PbTe and Bi₂Te₃.", "With spin–orbit coupling a gap in r²SCAN+rVV10 is usually too narrow, unless the bands are inverted, so it needn't be nearer the real one than the gap without."], "structure": {"cell": {"a": 20.919, "b": 4.825, "c": 9.449, "beta": 105.16}, "sites": [["Sr", "4i", 0.1621, 0, 0.0951], ["Sr", "4i", 0.4946, 0, 0.7604], ["Bi", "2a", 0, 0, 0], ["At", "2c", 0, 0, 0.5], ["At", "4i", 0.3261, 0, 0.6499], ["At", "4i", 0.3322, 0, 0.1652]], "relaxed_in": "r²SCAN+rVV10", "starting_structure": "a guess, made by putting other elements into another crystal's structure, with its cell estimated from like compounds, by learned potentials and a fit to DFT's volumes"}, "values": {"filled_shells": {"Bi 6s": {"electrons_per_atom": 1.8, "centre_eV": -9.41, "lower_mark_eV": -9.5, "upper_mark_eV": -9.3}, "Bi 6p": {"electrons_per_atom": 5.0, "centre_eV": -0.73, "lower_mark_eV": -1.5, "upper_mark_eV": -0.4}, "At 6p": {"electrons_per_atom": 5.7, "centre_eV": -2.88, "lower_mark_eV": null, "upper_mark_eV": -2.2}}, "shares_within_0.3_eV_of_the_valence_band_top_percent": {"Bi 6p": 66, "Sr 4d": 28, "At 6p": 3, "the rest": 2}, "shares_within_0.3_eV_of_the_conduction_band_bottom_percent": {"Sr 4d": 85, "At 6p": 3, "Bi 6p": 1, "the rest": 11}, "shares_of_the_highest_filled_state_percent": {"Bi 6p": 69, "Sr 4d": 24, "At 6p": 5, "the rest": 1}, "shares_of_the_lowest_empty_state_percent": {"Sr 4d": 28, "Bi 6s": 5, "At 6p": 4, "the rest": 63}}, "ground_state": {"method": "r²SCAN+rVV10", "program": "our DFT code", "energy_above_hull_meV_per_atom": 0, "magnetic_order": "none"}, "notes_on_the_results": {"notes": ["Part of At 6p lies far down, among the s bands, which pull its lower mark down to −3.7 eV, so that isn't given as a value."]}, "run_times": {"this_property": ["Our DFT code, r²SCAN+rVV10 single point with density of states, 2 runs (10 atoms, 108 k-points, 864-point k-mesh for the density of states): 91 s to 1.9 min each on 16 vCPUs (Intel Xeon).", "Of these, the runs added for the analysis of the shells (methods run: r²SCAN+rVV10) used 30 vCPU-minutes.", "Of these, the runs added for the analysis of the band edges (methods run: r²SCAN+rVV10) used 24 vCPU-minutes.", "A calculation may also rest on runs that weren't added for it."]}}